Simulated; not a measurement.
{"formula": "BaPuS3", "space_group": "Pnma", "property": "relaxed structure and formation energy", "method": {"name": "r²SCAN+rVV10", "program": "dft", "known_error": "On compounds of Pa to Cm in our tests, with or without rVV10, it missed over 50 measured formation enthalpies by 0.07 to 0.08 eV per atom and 147 volumes by 2.2% on average."}, "notes": ["A learned potential took the relaxation's first steps, and DFT finished it. No distortion of lower symmetry was looked for, except any that an order of spins or orbitals brings, so the crystal may be unstable against one.", "The values with spin–orbit coupling rest on a further run, with no atom moved and the spins started along c. All the others leave it out. With Pa to Cm we haven't tested the coupling's effect on the formation energy against measurement, and it can differ much between functionals and between programs.", "The hull is built from a list of measured and predicted phases of these elements, in the same method. Most of those were relaxed by a learned potential and then loosely by DFT, which in a few left the potential's cell as it was.", "In our tests the cohesive energies of Th to Cm missed by up to 1 eV per atom.", "The density takes Pu's mass number as 244.", "A label such as S1 counts that element's sites, in the structure's order.", "The formation energy is relative to bcc Ba, distorted δ-Pu (not its usual form, antiferromagnetic in r²SCAN+rVV10, unlike the real metal) and orthorhombic S₈.", "Our list of phases has no other structure of this formula, so none was compared.", "A partly filled 5f shell has several states in r²SCAN, and a calculation can end in one that is up to 0.1 eV per atom above the lowest, with another gap and another ranking of the magnetic orders.", "The moments on plutonium are the spins alone, without the orbital moment, which opposes the spin and is usually as large or larger. The real moments on plutonium, and their order, may be quite different, or they may vanish.", "Plutonium has no stable isotope, so this crystal is radioactive.", "r²SCAN+rVV10 can choose the wrong magnetic order, or give one to a crystal that really has none."], "structure": {"cell": {"a": 7.494, "b": 10.299, "c": 7.119}, "sites": [["Ba", "4c", 0.0629, 0.25, 0.4827], ["Pu", "4a", 0, 0, 0], ["S", "4c", 0.476, 0.25, 0.5851], ["S", "8d", 0.2013, 0.5435, 0.699]], "relaxed_in": "r²SCAN+rVV10", "before_relaxation": {"source": "a calculated one from the Alexandria database", "space_group": "Pnma", "cell": {"a": 7.427, "b": 10.325, "c": 7.225}, "sites": [["Ba", "4c", 0.0553, 0.25, 0.4858], ["Pu", "4a", 0, 0, 0], ["S", "4c", 0.4832, 0.25, 0.5797], ["S", "8d", 0.2078, 0.5424, 0.707]]}}, "values": {"formation_energy_eV_per_atom": -2.113, "energy_above_hull_meV_per_atom": 0, "cohesive_energy_eV_per_atom": 5.15, "band_gap_eV": 0.51, "gap_is_direct": true, "least_direct_gap_eV": 0.51, "density_g_per_cm3": 5.77, "volume_Å3_per_atom": 27.47, "magnetic_order": "ferromagnetic", "kind_of_order_is_decided_in_this_method": true, "net_moment_μB_per_formula_unit": 4.0, "formation_energy_with_spin_orbit_eV_per_atom": -2.133, "band_gap_with_spin_orbit_eV": 0.45, "dimensions_of_bonding": 3, "is_polar": false, "nearest_neighbours_Å": {"Pu–S": 2.65, "Ba–S": 3.14}, "neighbours": {"Ba": "8 S at 3.14 to 3.55 Å [1 more S at 4.09 Å]", "Pu": "6 S (2 at 2.65, 2 at 2.66 and 2 at 2.69 Å) [PuS₆ octahedron]", "S1": "2 Pu at 2.65 Å (152° apart) and 2 Ba at 3.14 and 3.18 Å", "S2": "2 Pu at 2.66 and 2.69 Å (150° apart) and 3 Ba (1 at 3.18, 1 at 3.42 and 1 at 3.55 Å)"}, "lowest_mixture_of_other_formulas": [{"formula": "BaPu2S5", "space_group": "P2_1/c", "share_of_atoms": 0.686, "formation_energy_eV_per_atom": -2.024, "structure_is_by_analogy": true}, {"formula": "Ba4PuS6", "space_group": "R-3c", "share_of_atoms": 0.314, "formation_energy_eV_per_atom": -2.31, "structure_is_by_analogy": true}], "energy_above_that_mixture_meV_per_atom": 0}, "notes_on_the_results": {"notes": ["Through its 8 S, Ba shares faces with 2 Pu, edges with 4 Ba and 4 Pu, and corners with 6 Ba and 2 Pu. Through its 6 S, Pu shares faces with 2 Ba, edges with 4 Ba, and corners with 2 Ba and 6 Pu (Pu–S–Pu 150 to 152°).", "The relaxed crystal is itself among the listed phases, one built by analogy with a form of BaUS₃.", "The band gap is direct, at Γ. Both edges of the gap belong to the majority spin. r²SCAN puts the filled 5f levels of plutonium too high and the empty ones too low, so the real gap may be much wider than r²SCAN's.", "Spin–orbit coupling changes the gap by at most a third, and on average narrows the direct gaps by under a third of the least one, so the bands are taken not to be inverted by it.", "A run with spin–orbit coupling can settle in several states, so it was started both afresh and from the saved density of a run without the coupling. The two ended 3 meV per Pu atom apart, which is too close to rank. The values with the coupling are those of the start from the density, and the fresh start had a gap of 0.61 eV. These starts can't rule out a still lower state. Each run that read the density was on the DFT code, and its time includes a repeat of the run that saved it."]}, "run_times": {"relaxation_and_ground_state": ["The learned potential PET-OMat, first guess at the structure, which DFT may not use (20 atoms): 11 s on 4 vCPUs (AMD EPYC).", "r²SCAN+rVV10 single point, 26 runs (spin-polarised): from 46 s (20 atoms, 24 k-points, light settings) to 86 min (80 atoms, 32 k-points) on 16 vCPUs, summing to 2.5 h.", "r²SCAN+rVV10 relaxation (20 atoms, 36 k-points, spin-polarised, 6 steps): 3.9 min on 16 vCPUs (Intel Xeon).", "r²SCAN+rVV10 single point with band energies, 3 runs (20 atoms, spin-polarised): from 2.0 min (24 k-points, bands at 15 k-points) to 4.4 min (128 k-points, bands at 71 k-points) on 16 vCPUs (Intel Xeon), summing to 9.5 min.", "r²SCAN+rVV10+SOC single point with band energies, 4 runs (20 atoms, 24 k-points): from 14 min (bands at 15 k-points) to 40 min (with a search for the band edges over many further k-points) on 16 vCPUs (Intel Xeon), summing to 1.8 h.", "Together these used 73 vCPU-hours."]}}